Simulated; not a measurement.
{"series": "insertion in a surface bond, as the face changes (reaction: GaCH₃(g) + H* → GaH(CH₃)*; crystal: Ge; cover of the other sites: H; at a surface Ge atom)", "what_changes": "the face", "about": "These values are gathered from the members' own records, and the series may have further members that aren't given here. A pair of members is compared in the methods that have both. The methods disagree on it if two put it in opposite orders, each by more than any stated margin, and it's otherwise too close to tell if one is within that margin. Signs are counted likewise. A percentage is null where the mean size is within the margin. Agreement between methods doesn't show that they're right.", "quantities": [{"quantity": "the barrier from the lowest earlier minimum on the surface to the saddle, in eV", "methods_and_checks": [{"for": ["(001)-2×1", "(110)"], "about": "Plane-wave PAW DFT on slabs in the DFT code, with no zero-point terms. A learned potential proposed the structures, r²SCAN+rVV10 converged them, and any other method is a single point on those. This sort of step hasn't been checked against measurements. Where 17 of our saddles' energies from the gas were set against experiments, mostly for small molecules on silicon and metals, r²SCAN+rVV10 was off by 0.38 eV on average (70% of their mean size), and too low in 16. On the same structures the error was 0.30 eV (55%) in rev-vdW-DF2, 0.28 eV (51%) in RPBE. RPBE has no dispersion term, so can put a state that dispersion binds, as it does a large adsorbed molecule, far too high. The methods' agreement is therefore also counted without it."}, {"for": ["(111)"], "about": "Plane-wave PAW DFT on slabs in the DFT code, with no zero-point terms. A learned potential proposed the structures, r²SCAN+rVV10 converged them, and any other method is a single point on those. This sort of step hasn't been checked against measurements. Where 17 of our saddles' energies from the gas were set against experiments, mostly for small molecules on silicon and metals, r²SCAN+rVV10 was off by 0.38 eV on average (70% of their mean size), and too low in 16. On the same structures the error was 0.30 eV (55%) in rev-vdW-DF2, 0.28 eV (51%) in RPBE. RPBE has no dispersion term, so can put a state that dispersion binds, as it does a large adsorbed molecule, far too high. The methods' agreement is therefore also counted without it. A value “on a cluster” is a hybrid's on the slab, corrected to the named method on a cluster that is cut from it, and so isn't independent of that hybrid's."}], "members": [{"member": "(001)-2×1", "note": "Its value was withheld."}, {"member": "(110)", "r²SCAN+rVV10": 0.38, "HSE06-D3(BJ)": 0.59, "rev-vdW-DF2": 0.36, "RPBE": 0.42, "ωB97M-V": 0.96}, {"member": "(111)", "r²SCAN+rVV10": 0.44, "CCSD(T) on a cluster": 0.91, "HSE06-D3(BJ)": 0.67, "rev-vdW-DF2": 0.35, "RPBE": 0.36, "ωB97M-V on a cluster": 1.11}], "agreement": {"margin": 0.03, "all methods but RPBE and CCSD(T) on a cluster and ωB97M-V on a cluster": {"on_each_member's_sign": {"agree": 2, "disagree": 0}, "on_each_pair's_order": {"agree": 0, "disagree": 0, "too_close_to_tell": 1}}, "all methods": {"on_each_member's_sign": {"agree": 2, "disagree": 0}, "on_each_pair's_order": {"agree": 0, "disagree": 1}}, "HSE06-D3(BJ) against r²SCAN+rVV10": {"on_each_member's_sign": {"agree": 2, "disagree": 0}, "on_each_pair's_order": {"agree": 1, "disagree": 0}, "mean_difference": 0.22, "mean_absolute_difference_as_percent_of_the_mean_size": 53.7, "mean_absolute_difference_in_changes_between_members_as_percent_of_their_mean_size": 33.3}, "rev-vdW-DF2 against r²SCAN+rVV10": {"on_each_member's_sign": {"agree": 2, "disagree": 0}, "on_each_pair's_order": {"agree": 0, "disagree": 0, "too_close_to_tell": 1}, "mean_difference": -0.055, "mean_absolute_difference_as_percent_of_the_mean_size": 13.4, "mean_absolute_difference_in_changes_between_members_as_percent_of_their_mean_size": 116.7}, "RPBE against r²SCAN+rVV10": {"on_each_member's_sign": {"agree": 2, "disagree": 0}, "on_each_pair's_order": {"agree": 0, "disagree": 1}, "mean_difference": -0.02, "mean_absolute_difference_as_percent_of_the_mean_size": 14.6, "mean_absolute_difference_in_changes_between_members_as_percent_of_their_mean_size": 200.0}}}, {"quantity": "the largest rise on the whole way from the reactants to the products, any desorption included, in eV", "methods_and_checks": [{"for": ["(001)-2×1", "(110)"], "about": "Plane-wave PAW DFT on slabs in the DFT code, with no zero-point terms. A learned potential proposed the structures, r²SCAN+rVV10 converged them, and any other method is a single point on those. This sort of step hasn't been checked against measurements. Where 17 of our saddles' energies from the gas were set against experiments, mostly for small molecules on silicon and metals, r²SCAN+rVV10 was off by 0.38 eV on average (70% of their mean size), and too low in 16. On the same structures the error was 0.30 eV (55%) in rev-vdW-DF2, 0.28 eV (51%) in RPBE. RPBE has no dispersion term, so can put a state that dispersion binds, as it does a large adsorbed molecule, far too high. The methods' agreement is therefore also counted without it."}, {"for": ["(111)"], "about": "Plane-wave PAW DFT on slabs in the DFT code, with no zero-point terms. A learned potential proposed the structures, r²SCAN+rVV10 converged them, and any other method is a single point on those. This sort of step hasn't been checked against measurements. Where 17 of our saddles' energies from the gas were set against experiments, mostly for small molecules on silicon and metals, r²SCAN+rVV10 was off by 0.38 eV on average (70% of their mean size), and too low in 16. On the same structures the error was 0.30 eV (55%) in rev-vdW-DF2, 0.28 eV (51%) in RPBE. RPBE has no dispersion term, so can put a state that dispersion binds, as it does a large adsorbed molecule, far too high. The methods' agreement is therefore also counted without it. A value “on a cluster” is a hybrid's on the slab, corrected to the named method on a cluster that is cut from it, and so isn't independent of that hybrid's."}], "members": [{"member": "(001)-2×1", "note": "Its value was withheld."}, {"member": "(110)", "r²SCAN+rVV10": 0.38, "HSE06-D3(BJ)": 0.59, "rev-vdW-DF2": 0.36, "RPBE": 0.53, "ωB97M-V": 0.96}, {"member": "(111)", "r²SCAN+rVV10": 0.44, "CCSD(T) on a cluster": 0.91, "HSE06-D3(BJ)": 0.67, "rev-vdW-DF2": 0.35, "RPBE": 0.61, "ωB97M-V on a cluster": 1.11}], "agreement": {"margin": 0.03, "all methods but RPBE and CCSD(T) on a cluster and ωB97M-V on a cluster": {"on_each_member's_sign": {"agree": 2, "disagree": 0}, "on_each_pair's_order": {"agree": 0, "disagree": 0, "too_close_to_tell": 1}}, "all methods": {"on_each_member's_sign": {"agree": 2, "disagree": 0}, "on_each_pair's_order": {"agree": 0, "disagree": 0, "too_close_to_tell": 1}}, "HSE06-D3(BJ) against r²SCAN+rVV10": {"on_each_member's_sign": {"agree": 2, "disagree": 0}, "on_each_pair's_order": {"agree": 1, "disagree": 0}, "mean_difference": 0.22, "mean_absolute_difference_as_percent_of_the_mean_size": 53.7, "mean_absolute_difference_in_changes_between_members_as_percent_of_their_mean_size": 33.3}, "rev-vdW-DF2 against r²SCAN+rVV10": {"on_each_member's_sign": {"agree": 2, "disagree": 0}, "on_each_pair's_order": {"agree": 0, "disagree": 0, "too_close_to_tell": 1}, "mean_difference": -0.055, "mean_absolute_difference_as_percent_of_the_mean_size": 13.4, "mean_absolute_difference_in_changes_between_members_as_percent_of_their_mean_size": 116.7}, "RPBE against r²SCAN+rVV10": {"on_each_member's_sign": {"agree": 2, "disagree": 0}, "on_each_pair's_order": {"agree": 1, "disagree": 0}, "mean_difference": 0.16, "mean_absolute_difference_as_percent_of_the_mean_size": 39.0, "mean_absolute_difference_in_changes_between_members_as_percent_of_their_mean_size": 33.3}}}, {"quantity": "the saddle's energy from the gas, in eV", "methods_and_checks": [{"for": ["(001)-2×1", "(110)"], "about": "Plane-wave PAW DFT on slabs in the DFT code, with no zero-point terms. A learned potential proposed the structures, r²SCAN+rVV10 converged them, and any other method is a single point on those. This sort of step hasn't been checked against measurements. Where 17 of our saddles' energies from the gas were set against experiments, mostly for small molecules on silicon and metals, r²SCAN+rVV10 was off by 0.38 eV on average (70% of their mean size), and too low in 16. On the same structures the error was 0.30 eV (55%) in rev-vdW-DF2, 0.28 eV (51%) in RPBE. RPBE has no dispersion term, so can put a state that dispersion binds, as it does a large adsorbed molecule, far too high. The methods' agreement is therefore also counted without it."}, {"for": ["(111)"], "about": "Plane-wave PAW DFT on slabs in the DFT code, with no zero-point terms. A learned potential proposed the structures, r²SCAN+rVV10 converged them, and any other method is a single point on those. This sort of step hasn't been checked against measurements. Where 17 of our saddles' energies from the gas were set against experiments, mostly for small molecules on silicon and metals, r²SCAN+rVV10 was off by 0.38 eV on average (70% of their mean size), and too low in 16. On the same structures the error was 0.30 eV (55%) in rev-vdW-DF2, 0.28 eV (51%) in RPBE. RPBE has no dispersion term, so can put a state that dispersion binds, as it does a large adsorbed molecule, far too high. The methods' agreement is therefore also counted without it. A value “on a cluster” is a hybrid's on the slab, corrected to the named method on a cluster that is cut from it, and so isn't independent of that hybrid's."}], "members": [{"member": "(001)-2×1", "note": "Its value was withheld."}, {"member": "(110)", "r²SCAN+rVV10": -0.01, "HSE06-D3(BJ)": 0.07, "rev-vdW-DF2": 0.01, "RPBE": 0.53, "ωB97M-V": 0.76}, {"member": "(111)", "r²SCAN+rVV10": 0.12, "CCSD(T) on a cluster": 0.55, "HSE06-D3(BJ)": 0.19, "rev-vdW-DF2": 0.11, "RPBE": 0.61, "ωB97M-V on a cluster": 0.74}], "agreement": {"margin": 0.03, "all methods but RPBE and CCSD(T) on a cluster and ωB97M-V on a cluster": {"on_each_member's_sign": {"agree": 1, "disagree": 0, "too_close_to_tell": 1}, "on_each_pair's_order": {"agree": 1, "disagree": 0}}, "all methods": {"on_each_member's_sign": {"agree": 1, "disagree": 0, "too_close_to_tell": 1}, "on_each_pair's_order": {"agree": 1, "disagree": 0}}, "HSE06-D3(BJ) against r²SCAN+rVV10": {"on_each_member's_sign": {"agree": 1, "disagree": 0, "too_close_to_tell": 1}, "on_each_pair's_order": {"agree": 1, "disagree": 0}, "mean_difference": 0.075, "mean_absolute_difference_as_percent_of_the_mean_size": 115.4, "mean_absolute_difference_in_changes_between_members_as_percent_of_their_mean_size": 7.7}, "rev-vdW-DF2 against r²SCAN+rVV10": {"on_each_member's_sign": {"agree": 1, "disagree": 0, "too_close_to_tell": 1}, "on_each_pair's_order": {"agree": 1, "disagree": 0}, "mean_difference": 0.005, "mean_absolute_difference_as_percent_of_the_mean_size": 23.1, "mean_absolute_difference_in_changes_between_members_as_percent_of_their_mean_size": 23.1}, "RPBE against r²SCAN+rVV10": {"on_each_member's_sign": {"agree": 1, "disagree": 0, "too_close_to_tell": 1}, "on_each_pair's_order": {"agree": 1, "disagree": 0}, "mean_difference": 0.515, "mean_absolute_difference_as_percent_of_the_mean_size": 792.3, "mean_absolute_difference_in_changes_between_members_as_percent_of_their_mean_size": 38.5}}}, {"quantity": "the adsorption energy, in eV", "methods_and_checks": [{"for": ["(001)-2×1", "(110)"], "about": "Plane-wave PAW DFT on slabs in the DFT code, with no zero-point terms. A learned potential proposed the structures, r²SCAN+rVV10 converged them, and any other method is a single point on those. This sort of step hasn't been checked against measurements. Where 17 of our saddles' energies from the gas were set against experiments, mostly for small molecules on silicon and metals, r²SCAN+rVV10 was off by 0.38 eV on average (70% of their mean size), and too low in 16. On the same structures the error was 0.30 eV (55%) in rev-vdW-DF2, 0.28 eV (51%) in RPBE. RPBE has no dispersion term, so can put a state that dispersion binds, as it does a large adsorbed molecule, far too high. The methods' agreement is therefore also counted without it."}, {"for": ["(111)"], "about": "Plane-wave PAW DFT on slabs in the DFT code, with no zero-point terms. A learned potential proposed the structures, r²SCAN+rVV10 converged them, and any other method is a single point on those. This sort of step hasn't been checked against measurements. Where 17 of our saddles' energies from the gas were set against experiments, mostly for small molecules on silicon and metals, r²SCAN+rVV10 was off by 0.38 eV on average (70% of their mean size), and too low in 16. On the same structures the error was 0.30 eV (55%) in rev-vdW-DF2, 0.28 eV (51%) in RPBE. RPBE has no dispersion term, so can put a state that dispersion binds, as it does a large adsorbed molecule, far too high. The methods' agreement is therefore also counted without it. A value “on a cluster” is a hybrid's on the slab, corrected to the named method on a cluster that is cut from it, and so isn't independent of that hybrid's."}], "members": [{"member": "(001)-2×1", "note": "Its own record lists a doubt.", "r²SCAN+rVV10": -0.6, "HSE06-D3(BJ)": -0.72, "rev-vdW-DF2": -0.53, "RPBE": -0.01, "ωB97M-V": -0.28}, {"member": "(110)", "r²SCAN+rVV10": -0.39, "HSE06-D3(BJ)": -0.53, "rev-vdW-DF2": -0.35, "RPBE": 0.1, "ωB97M-V": -0.2}, {"member": "(111)", "r²SCAN+rVV10": -0.32, "CCSD(T) on a cluster": -0.37, "HSE06-D3(BJ)": -0.49, "rev-vdW-DF2": -0.24, "RPBE": 0.25, "ωB97M-V on a cluster": -0.37}], "agreement": {"margin": 0.03, "all methods but RPBE and CCSD(T) on a cluster and ωB97M-V on a cluster": {"on_each_member's_sign": {"agree": 3, "disagree": 0}, "on_each_pair's_order": {"agree": 3, "disagree": 0}}, "all methods": {"on_each_member's_sign": {"agree": 0, "disagree": 2, "too_close_to_tell": 1}, "on_each_pair's_order": {"agree": 3, "disagree": 0}}, "HSE06-D3(BJ) against r²SCAN+rVV10": {"on_each_member's_sign": {"agree": 3, "disagree": 0}, "on_each_pair's_order": {"agree": 3, "disagree": 0}, "mean_difference": -0.143, "mean_absolute_difference_as_percent_of_the_mean_size": 32.8, "mean_absolute_difference_in_changes_between_members_as_percent_of_their_mean_size": 17.9}, "rev-vdW-DF2 against r²SCAN+rVV10": {"on_each_member's_sign": {"agree": 3, "disagree": 0}, "on_each_pair's_order": {"agree": 3, "disagree": 0}, "mean_difference": 0.0633, "mean_absolute_difference_as_percent_of_the_mean_size": 14.5, "mean_absolute_difference_in_changes_between_members_as_percent_of_their_mean_size": 14.3}, "ωB97M-V against r²SCAN+rVV10": {"on_each_member's_sign": {"agree": 2, "disagree": 0}, "on_each_pair's_order": {"agree": 1, "disagree": 0}, "mean_difference": 0.255, "mean_absolute_difference_as_percent_of_the_mean_size": 51.5, "mean_absolute_difference_in_changes_between_members_as_percent_of_their_mean_size": 61.9}, "RPBE against r²SCAN+rVV10": {"on_each_member's_sign": {"agree": 0, "disagree": 2, "too_close_to_tell": 1}, "on_each_pair's_order": {"agree": 3, "disagree": 0}, "mean_difference": 0.55, "mean_absolute_difference_as_percent_of_the_mean_size": 126.0, "mean_absolute_difference_in_changes_between_members_as_percent_of_their_mean_size": 35.7}}}, {"quantity": "the reaction energy, in eV", "methods_and_checks": [{"for": ["(001)-2×1", "(110)"], "about": "Plane-wave PAW DFT on slabs in the DFT code, with no zero-point terms. A learned potential proposed the structures, r²SCAN+rVV10 converged them, and any other method is a single point on those. This sort of step hasn't been checked against measurements. Where 17 of our saddles' energies from the gas were set against experiments, mostly for small molecules on silicon and metals, r²SCAN+rVV10 was off by 0.38 eV on average (70% of their mean size), and too low in 16. On the same structures the error was 0.30 eV (55%) in rev-vdW-DF2, 0.28 eV (51%) in RPBE. RPBE has no dispersion term, so can put a state that dispersion binds, as it does a large adsorbed molecule, far too high. The methods' agreement is therefore also counted without it."}, {"for": ["(111)"], "about": "Plane-wave PAW DFT on slabs in the DFT code, with no zero-point terms. A learned potential proposed the structures, r²SCAN+rVV10 converged them, and any other method is a single point on those. This sort of step hasn't been checked against measurements. Where 17 of our saddles' energies from the gas were set against experiments, mostly for small molecules on silicon and metals, r²SCAN+rVV10 was off by 0.38 eV on average (70% of their mean size), and too low in 16. On the same structures the error was 0.30 eV (55%) in rev-vdW-DF2, 0.28 eV (51%) in RPBE. RPBE has no dispersion term, so can put a state that dispersion binds, as it does a large adsorbed molecule, far too high. The methods' agreement is therefore also counted without it. A value “on a cluster” is a hybrid's on the slab, corrected to the named method on a cluster that is cut from it, and so isn't independent of that hybrid's."}], "members": [{"member": "(001)-2×1", "note": "Its own record lists a doubt.", "r²SCAN+rVV10": -1.52, "HSE06-D3(BJ)": -1.49, "rev-vdW-DF2": -1.21, "RPBE": -0.82, "ωB97M-V": -1.25}, {"member": "(110)", "r²SCAN+rVV10": -1.58, "HSE06-D3(BJ)": -1.57, "rev-vdW-DF2": -1.29, "RPBE": -0.8, "ωB97M-V": -1.29}, {"member": "(111)", "r²SCAN+rVV10": -1.52, "CCSD(T) on a cluster": -1.4, "HSE06-D3(BJ)": -1.55, "rev-vdW-DF2": -1.23, "RPBE": -0.86, "ωB97M-V on a cluster": -1.36}], "agreement": {"margin": 0.03, "all methods but RPBE and CCSD(T) on a cluster and ωB97M-V on a cluster": {"on_each_member's_sign": {"agree": 3, "disagree": 0}, "on_each_pair's_order": {"agree": 1, "disagree": 0, "too_close_to_tell": 2}}, "all methods": {"on_each_member's_sign": {"agree": 3, "disagree": 0}, "on_each_pair's_order": {"agree": 0, "disagree": 1, "too_close_to_tell": 2}}, "HSE06-D3(BJ) against r²SCAN+rVV10": {"on_each_member's_sign": {"agree": 3, "disagree": 0}, "on_each_pair's_order": {"agree": 1, "disagree": 0, "too_close_to_tell": 2}, "mean_difference": 0.00333, "mean_absolute_difference_as_percent_of_the_mean_size": 1.5, "mean_absolute_difference_in_changes_between_members_as_percent_of_their_mean_size": 100.0}, "rev-vdW-DF2 against r²SCAN+rVV10": {"on_each_member's_sign": {"agree": 3, "disagree": 0}, "on_each_pair's_order": {"agree": 2, "disagree": 0, "too_close_to_tell": 1}, "mean_difference": 0.297, "mean_absolute_difference_as_percent_of_the_mean_size": 19.3, "mean_absolute_difference_in_changes_between_members_as_percent_of_their_mean_size": 33.3}, "ωB97M-V against r²SCAN+rVV10": {"on_each_member's_sign": {"agree": 2, "disagree": 0}, "on_each_pair's_order": {"agree": 1, "disagree": 0}, "mean_difference": 0.28, "mean_absolute_difference_as_percent_of_the_mean_size": 18.1, "mean_absolute_difference_in_changes_between_members_as_percent_of_their_mean_size": 33.3}, "RPBE against r²SCAN+rVV10": {"on_each_member's_sign": {"agree": 3, "disagree": 0}, "on_each_pair's_order": {"agree": 0, "disagree": 1, "too_close_to_tell": 2}, "mean_difference": 0.713, "mean_absolute_difference_as_percent_of_the_mean_size": 46.3, "mean_absolute_difference_in_changes_between_members_as_percent_of_their_mean_size": 200.0}}}]}